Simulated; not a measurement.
{"property": "capture of carriers at a defect's level", "host": "Hf₀.₅Zr₀.₅O₂ in hafnia's polar orthorhombic form, with Hf and Zr in alternate (001) planes", "formula": "HfZrO4", "space_group": "Pc", "defect": "Si on a site of Hf next to an interstitial O", "symbol": "Si_Hf–O_i", "level": "(+1/0)", "series": ["Capture at the levels of Si_Hf–O_i in Hf₀.₅Zr₀.₅O₂ in hafnia's polar orthorhombic form, with Hf and Zr in alternate (001) planes", "Capture at the (+1/0) level of Si_Hf in Hf₀.₅Zr₀.₅O₂ in hafnia's polar orthorhombic form, with Hf and Zr in alternate (001) planes, alone and with a neighbouring defect", "Capture at the (+1/0) level of O_i in Hf₀.₅Zr₀.₅O₂ in hafnia's polar orthorhombic form, with Hf and Zr in alternate (001) planes, alone and with a neighbouring defect"], "method": "Every value is calculated by DFT, and not measured, in our plane-wave PAW DFT code. Each is under its method's name: the screened hybrid HSE06; DD-r²SCAN, which is r²SCAN with a share of 1/ε∞ = 0.205 of unscreened exact exchange; the middle-range hybrid HISS; or plain r²SCAN, whose gap is too narrow. The cell has 144 sites, on r²SCAN's lattice, with one mean-value k-point and smooth cutoffs centred on 510 eV (HSE06 and HISS) and 540 eV (DD-r²SCAN and r²SCAN). Each charge's start came from a search of many sites, shapes and spins in r²SCAN and HSE06, on an earlier build. HSE06 relaxed those starts. To find two states that a downhill path joins, one charge's structure is then given the other charge and relaxed. Each method relaxed both states at those spins, and followed each along the line through the minima, with closed shells kept unpolarised. Lower electronic states were searched for at both minima's structures, and not at the other points. The points take a looser SCF tolerance than the default, which moved a test's energy by under 0.2 meV. Where the carrier leaves its orbital on the defect, the difference of the two curves is extended as a straight line. Levels have Kumagai and Oba's correction (Phys. Rev. B 89, 195205), and count from that method's own band edges. The ions beyond the cell are added, as a second vibration that a point charge displaces, to the relaxation energies, Huang–Rhys factors, light, barriers and cross-sections. Cross-sections follow Alkauskas, Yan and Van de Walle (Phys. Rev. B 90, 075202), on each method's anharmonic curves. All take HSE06's electron–phonon coupling with the bands within 26 meV of the edge, uncorrected for the cell's charge, and a point charge's Sommerfeld factor at HSE06's harmonic mean mass. That analysis is by our own code. There is no spin–orbit coupling, dispersion term, vibrational entropy or narrowing of the gap by vibrations.", "lab_check": {"result": "This kind missed most of the marks that were set before it was compared with measurements. Only its levels passed. The figures are HSE06's, mostly for Si, Ge and GaN, and no gate oxide or silicon nitride was checked.", "levels": "Passed in HSE06 and DD-r²SCAN, and missed in the other two. 55 of 57 were found, and missed by 0.13 eV on average (10% of the gap), and by up to 0.67. DD-r²SCAN's missed by 0.13, HISS's by 0.18 and r²SCAN's by 0.28. Differences within a host missed by 0.14 eV, which is 90% of their mean size, though those over 0.2 eV had the right sign in 93% of pairs. The only three in oxides (Ga₂O₃ and ZnO) were all about 0.4 eV too shallow (34 to 71% of their depth). HSE06's gaps of GaN and AlN are 8% too narrow, and the other hybrids' 5 to 16% too wide. Oxides' gaps may be further off.", "relaxation_energies": "Missed. 20 were too large by 0.17 eV on average (53% of the measured mean), as an offset and not a factor, and the other hybrids' were larger still. In GaN about 0.07 eV of that comes from how the measured ones are defined. Changes within a host were good to 28%, and those over 0.1 eV had the right sign in 96% of pairs. Ten phonon energies were 37% too low, largely as they leave out the ions beyond the cell.", "light": "Missed. All 16 energies were too low, by 0.45 eV on average (17%; DD-r²SCAN's missed by 12% and HISS's by 11%) and by up to 1.3 in ZnO, though changes over 0.2 eV within a host all had the right sign. Ten widths in GaN were within 11% on average, but their order was unreliable.", "cross_sections": "Missed badly. 30 of 44 got a value. The 16 that release under three times their relaxation energy were off by a median factor of 10, and by up to 10⁵. The other 14 were off by a median factor of about 6,000, and by up to 10¹⁰ or more, nearly all too low, as were all 7 at attractive centres.", "barriers": "Missed. The cross-sections' own had a value for only 11, which missed by 0.02 eV on average, or as much as their size. Of the 16 classical barriers on the curves, 8 were under 0.1 eV, and the rest were 0.12 to 2.3 eV. So a high barrier or a small cross-section here doesn't show that the real capture is slow."}, "known_error": "A random sample, of 69 levels of 25 defects, was repeated in HSE06 in a cell about twice as large, at one k-point. In gaps over 2 eV the levels moved by 0.3% of the gap on average, the relaxation energies by 1.5% of their mean and the barriers by 5% of theirs. In narrower gaps those were 1.3%, 7% and 27%, the last mostly in a few cases. Cross-sections typically moved under twofold, but at worst by over 10⁵ (in Ge). By the later, fuller set of those repeats, about one in nine distances between the minima, and one in seven Huang–Rhys factors, moved by 10% or more. Searching 26 crossings in all coordinates changed their barriers by about 20% of their mean, and lowered 5 by over 0.1 eV. In a small cell, VASP's HSE06 repeated 172 sums of the two relaxation energies to 0.3% of their mean in the wider gaps, and to 0.5% in the narrower. In one more it ended in another electronic state, and was 55% higher. A barrier that rests on an extended curve is rough. Searching 61 defects again, with three times the random moves, found a lower state at 7 of their 183 stable charges (4%).", "definitions": "Q is the mass-weighted distance along the straight line from the higher charge's minimum (x = 0) to the lower's (x = 1). A charge's relaxation energy is its energy at the other's structure above its own minimum. Its phonon energy is from the cell's curvature along Q about that minimum, and its Huang–Rhys factor counts the phonons in its relaxation. A barrier on the curves is the least classical energy at which the two states meet, with the carrier at its band's edge. Tunnelling or a crossing off the line can make a real activation energy far lower, and a repulsive centre's field adds to it. Marcus's is (released − λ)²/4λ, for the mean relaxation energy λ, where the two are within twofold. A capture is inverted if it releases more than the final charge's relaxation energy. Light's energies are vertical ones, between the level and that band's edge. They're given where they lie in the gap and both charges keep the carrier on the defect, and don't show that it glows. A width is at half height, for a Gaussian. It takes one vibration along the line for all those in the cell, and so is narrower than they would give wherever soft and stiff ones both take part. A cross-section is for direct capture by many phonons alone, into one final structure, and is the coefficient over √(3kT/m), with the density-of-states mass. It leaves out capture through excited or hydrogen-like states, other vibrations, Auger capture and light, so a real one can be far larger. The carrier is taken to be in its band, though many oxides trap holes by themselves. A host's atom between the sites, with an empty site beside it, has sometimes just swung aside by about 1 Å, with its bonds whole. A small v is a vacancy.", "notes_with_values_in_HSE06_unless_they_name_another_method": ["In this host HSE06 traps a hole with no defect, about 0.35 eV from its band's edge. So a defect binds one only by as much as its level is deeper than that.", "Some of these results are doubtful; see the notes after them."], "band_gap_eV": {"HSE06": 5.62, "DD-r²SCAN": 6.33, "HISS": 6.49, "r²SCAN": 4.47}, "level_above_valence_band_eV": {"HSE06": 1.23, "DD-r²SCAN": 1.58, "HISS": 1.72, "r²SCAN": 0.53}, "distance_between_the_minima_u½Å": {"HSE06": 2.31, "DD-r²SCAN": 2.29, "HISS": 2.3, "r²SCAN": 2.29}, "longest_move_of_an_atom_Å": {"HSE06": 0.18, "DD-r²SCAN": 0.16, "HISS": 0.15, "r²SCAN": 0.24}, "part_of_each_relaxation_energy_from_ions_beyond_the_cell_eV": 0.29, "states": [{"charge": 1, "net_spin_μB": 1, "structure_in_HSE06": "One O lies between the sites, with 1 O at 1.29 Å and 1 Si at 1.83 Å. Those two atoms are 1.83 Å apart.", "relaxation_is_a_rough_one_from_an_extended_curve_in": "r²SCAN", "relaxation_energy_eV": {"HSE06": 1.23, "DD-r²SCAN": 1.27, "HISS": 1.42, "r²SCAN": 0.88}, "phonon_energy_meV": {"HSE06": 40, "DD-r²SCAN": 41, "HISS": 43, "r²SCAN": 34}, "Huang_Rhys_factor": {"HSE06": 27.0, "DD-r²SCAN": 27.0, "HISS": 30.0, "r²SCAN": 21.0}}, {"charge": 0, "net_spin_μB": 0, "structure_in_HSE06": "One O lies between the sites, with 1 O at 1.40 Å, 1 Si at 1.73 Å and 1 Zr at 2.83 Å. One Si lies 0.49 Å from a 7-fold site of Hf, with 6 O at 1.73 to 1.89 Å. Those two atoms are 1.73 Å apart.", "relaxation_energy_eV": {"HSE06": 1.4, "DD-r²SCAN": 1.43, "HISS": 1.53, "r²SCAN": 1.2}, "phonon_energy_meV": {"HSE06": 42, "DD-r²SCAN": 43, "HISS": 45, "r²SCAN": 39}, "Huang_Rhys_factor": {"HSE06": 30.0, "DD-r²SCAN": 30.0, "HISS": 31.0, "r²SCAN": 27.0}}], "electron_capture": {"reaction": "Si_Hf–O_i(+1) + e⁻ → Si_Hf–O_i(0)", "centre": "attractive", "energy_released_eV": {"HSE06": 4.38, "DD-r²SCAN": 4.75, "HISS": 4.78, "r²SCAN": 3.93}, "Marcus's_barrier_eV": {"HSE06": 1.8, "DD-r²SCAN": 2.14, "HISS": 1.85, "r²SCAN": 2.01}, "emitted_light_eV": {"HSE06": 2.99, "DD-r²SCAN": 3.32, "HISS": 3.25, "r²SCAN": 2.73}, "its_width_at_0_K_eV": {"HSE06": 0.62, "DD-r²SCAN": 0.64, "HISS": 0.66, "r²SCAN": 0.58}, "absorbed_light_that_frees_the_carrier_eV": {"HSE06": 5.61, "DD-r²SCAN": 6.03, "HISS": 6.19}, "doubts_on_the_cross_section": "In HSE06 the capture releases over three times its relaxation energy, where one vibration gives far too little, and other routes usually take over. An attractive centre often captures much faster through its hydrogen-like states.", "direct_multiphonon_cross_section_at_300_K_cm²": {"HSE06": "under 1e-24", "DD-r²SCAN": "under 1e-24", "HISS": "under 1e-24", "r²SCAN": "under 1e-24"}, "in_HSE06": {"coupling_eV_per_u½Å": 0.0096, "coupling_taken_at": "Si_Hf–O_i(0)", "Sommerfeld_factor_at_300_K": 9.2}}, "hole_capture": {"reaction": "Si_Hf–O_i(0) + h⁺ → Si_Hf–O_i(+1)", "centre": "neutral", "energy_released_eV": {"HSE06": 1.23, "DD-r²SCAN": 1.58, "HISS": 1.72, "r²SCAN": 0.53}, "barrier_rests_on_an_extended_curve_in": "DD-r²SCAN and r²SCAN", "barrier_on_the_curves_eV": {"HSE06": 0.0, "DD-r²SCAN": 0.02, "HISS": 0.02, "r²SCAN": 0.04}, "Marcus's_barrier_eV": {"HSE06": 0.0, "DD-r²SCAN": 0.01, "HISS": 0.01, "r²SCAN": 0.06}, "emitted_light_eV": {"DD-r²SCAN": 0.3, "HISS": 0.3}, "absorbed_light_that_frees_the_carrier_eV": {"HSE06": 2.63, "DD-r²SCAN": 3.01, "HISS": 3.25, "r²SCAN": 1.73}, "direct_multiphonon_cross_section_at_300_K_cm²": {"HSE06": 4.6e-16, "DD-r²SCAN": 2.6e-16, "HISS": 2.7e-16, "r²SCAN": 1.1e-16}, "its_range_among_the_hybrids_in_decades": 0.2, "in_HSE06": {"coupling_eV_per_u½Å": 0.0051, "coupling_taken_at": "Si_Hf–O_i(+1)", "Sommerfeld_factor_at_300_K": 1.0, "coefficient_at_300_K_cm³_per_s": 3.4e-09, "cross_section_cm²": {"150 K": 7.3e-16, "450 K": 3.3e-16}, "its_activation_energy_near_300_K_eV": -0.02}}, "agreement_between_methods": {"the_level_lies": {"in the gap's lower half": "HSE06, DD-r²SCAN, HISS and r²SCAN"}, "the_lower_barrier_on_the_curves_is": {"the hole's": "HSE06, DD-r²SCAN, HISS and r²SCAN"}, "the_electron's_capture_is": {"inverted": "HSE06, DD-r²SCAN, HISS and r²SCAN"}, "the_hole's_capture_is": {"inverted": "HSE06, DD-r²SCAN and HISS", "not inverted": "r²SCAN"}, "range_of_λ_among_the_hybrids_as_percent_of_its_mean": 12}, "atoms_in_HSE06": {"orbital_that_takes_the_carrier": "By Löwdin's projections at x = 0.5 and one k-point, which can make like atoms differ, it has 53% on O1 (mostly p) and 24% on O2 (mostly p), and 2% on the half of the atoms that is furthest from the defect.", "bonds_and_near_distances_that_change_most_Å_from_+1_to_0": ["O1–Hf1 3.097 → 2.948", "Zr1–O2 2.310 → 2.163", "O1–Zr2 2.976 → 2.832", "Hf1–O2 2.288 → 2.154", "O1–O2 1.293 → 1.404", "O1–Si1 1.830 → 1.732"], "columns": "atom | place at x = 0, in Å from the defect's middle | move to x = 1, in Å | moments at x = 0 and 1, in μB | Bader charges likewise", "nearest_atoms": ["O1 | -0.57 -0.44 -0.56 | -0.16 0.04 0.06 | 0.53 0.00 | -0.41 -0.82", "Si1 | 0.57 0.44 0.56 | -0.10 -0.08 -0.08 | 0.01 0.00 | 3.30 3.29", "O3 | 1.55 1.50 1.51 | -0.05 -0.05 -0.05 | 0.00 0.00 | -1.50 -1.48", "O4 | 0.62 -0.70 1.91 | -0.03 -0.03 -0.02 | 0.00 0.00 | -1.49 -1.49", "O5 | -0.87 1.29 1.21 | -0.05 0.04 0.02 | 0.01 0.00 | -1.48 -1.46", "O6 | 0.99 1.50 -0.84 | 0.00 -0.01 -0.04 | 0.01 0.00 | -1.49 -1.48", "O7 | 1.82 -0.66 -0.29 | -0.03 -0.04 -0.04 | 0.02 0.00 | -1.45 -1.46", "O8 | -1.77 1.52 -1.27 | -0.04 0.09 -0.03 | 0.01 0.00 | -1.30 -1.29", "Zr1 | -0.20 -2.61 -2.47 | 0.00 0.05 0.07 | 0.01 0.00 | 2.72 2.73", "Zr2 | -2.87 0.20 -2.34 | 0.03 -0.01 0.05 | 0.00 0.00 | 2.75 2.75", "Hf1 | -2.64 -2.61 0.23 | 0.06 0.03 -0.02 | 0.02 0.00 | 2.77 2.77"]}, "curves_in_HSE06": {"columns": "x | Q in u½Å | the cell's energy in eV above its own minimum, of Si_Hf–O_i(+1) | of Si_Hf–O_i(0). Brackets mark a point that the curve leaves out, as one charge's electrons are changing their state there or before it, and a dash one that wasn't obtained.", "points": ["-1.59 | -3.68 | 2.586 | 6.749", "-1.16 | -2.68 | 1.394 | 4.870", "-0.76 | -1.75 | 0.600 | 3.318", "-0.37 | -0.86 | 0.144 | 2.061", "0.00 | 0.00 | 0.000 | 1.111", "0.25 | 0.58 | 0.064 | 0.629", "0.50 | 1.16 | 0.251 | 0.281", "0.75 | 1.73 | 0.550 | 0.071", "1.00 | 2.31 | 0.939 | 0.000", "1.35 | 3.13 | (1.455) | 0.141", "1.73 | 4.00 | – | 0.599", "2.11 | 4.89 | – | 1.396", "2.53 | 5.84 | – | 2.591"]}, "host_crystal": {"primitive_cell_Å": ["0.0000 5.0511 0.0000", "-0.0077 0.0000 5.0781", "5.2654 0.0000 -0.0080"], "supercell_matrix": [[-2, 1, -1], [1, -2, -1], [-1, -2, 1]], "nearest_image_Å": 12.5, "means_over_directions_in_r²SCAN": {"optical_permittivity": 4.88, "static_permittivity": 23.6, "mean_longitudinal_optical_phonon_meV": 83}, "masses_of_one_band_and_valley_in_HSE06": {"electron": {"density_of_states": 1.8, "harmonic_mean": 1.8}, "hole": {"density_of_states": 2.5, "harmonic_mean": 1.7}}}, "notes_on_the_results": {"notes_with_values_in_HSE06_unless_they_name_another_method": ["Si_Hf–O_i(+1) is never the lowest charge (a negative U), by at least 0.03 eV: +2 and 0 are equal at 1.27 eV from the valence band's edge."]}, "run_times": ["HSE06 relaxation and search for lower electronic states in our DFT code, 3 runs (145 atoms): 34 to 39 s each on one H100.", "HSE06 in our DFT code: both charges' relaxations, the points of both curves, and the searches for lower electronic states (145 atoms): 269 s on one H100.", "HSE06 relaxation of the perfect supercell, and band edges in the primitive cell, in our DFT code (144 atoms): 24 s on one H200.", "HSE06 electron–phonon couplings with the band edges in our DFT code (145 atoms): 148 s on one H100.", "DD-r²SCAN in our DFT code: both charges' relaxations, the points of both curves, and the searches for lower electronic states (145 atoms): 271 s on one H100.", "DD-r²SCAN relaxation of the perfect supercell, and band edges in the primitive cell, in our DFT code (144 atoms): 24 s on one H200.", "HISS in our DFT code: both charges' relaxations, the points of both curves, and the searches for lower electronic states (145 atoms): 291 s on one H100.", "HISS relaxation of the perfect supercell, and band edges in the primitive cell, in our DFT code (144 atoms): 34 s on one H200.", "r²SCAN in our DFT code: both charges' relaxations, the points of both curves, and the searches for lower electronic states (145 atoms): 858 s on 32 vCPUs (Intel Xeon 6975P-C).", "r²SCAN relaxation of the perfect supercell, and band edges in the primitive cell, in our DFT code (144 atoms): 17 s on 32 vCPUs (AMD EPYC)."]}